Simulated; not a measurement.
{"formula": "CuTa2O6", "space_group": "Imm2", "property": "Bader charges", "method": {"name": "r²SCAN+U (U = 3 eV on Cu), with Bader's analysis of the density", "program": "our DFT code", "known_error": "In our tests on over 100 crystals, our DFT code's and VASP's mean charges of an element differed by 0.01 e in the median, and by about 0.3 e at most, in perchlorates, where our DFT code's match a calculation with all the electrons."}, "notes": ["Sites are numbered by element in the order of the structure's list, and are given only where an element's atoms differ by 0.05 e or more.", "A Bader charge is not an oxidation state: in a salt it's usually smaller, and in an alloy it also counts how the atoms share the space.", "Our own script averages the atoms' charges, and gives any maximum of the density on a bond between two like atoms of a non-metal or metalloid to those atoms.", "The values leave out spin–orbit coupling.", "The remaining notes are on the crystal's structure and ground state.", "In our tests on ten oxides and oxychlorides of divalent Cu, the gap in r²SCAN with a U missed measured ones by 0.4 eV on average, and was from 1.0 too narrow to 0.4 too wide.", "r²SCAN+U can choose the wrong magnetic order, or give one to a crystal that really has none."], "values": {"mean_charges_e": {"Cu": 1.23, "Ta": 3.06, "O": -1.23}, "charges_of_unlike_sites_e": {"O1": -1.27, "O2": -1.19, "O3": -1.22}, "mean_basin_volumes_Å3": {"Cu": 9.6, "Ta": 9.1, "O": 13.4}}, "structure": {"cell": {"a": 5.648, "b": 7.431, "c": 5.179}, "sites": [["Cu", "2a", 0, 0, 0], ["Ta", "4d", 0, 0.2539, 0.4264], ["O", "2a", 0, 0, 0.5702], ["O", "2b", 0, 0.5, 0.3128], ["O", "8e", 0.2249, 0.1852, 0.1342]], "relaxed_in": "r²SCAN+U (U = 3 eV on Cu)", "starting_structure": "a calculated one from the Materials Project"}, "ground_state": {"method": "r²SCAN+U", "program": "our DFT code", "energy_above_hull_meV_per_atom": 67, "magnetic_order": "antiferromagnetic"}, "notes_on_the_results": {"notes": ["The remaining notes are on the crystal's structure and ground state.", "The crystal lies 67 meV per atom above another structure of this formula, one from OQMD in space group Pmmm."]}, "run_times": {"this_property": ["Our DFT code, r²SCAN+U single point with Bader charges (36 atoms, 96 k-points, spin-polarised): 59 s on 16 vCPUs (AMD EPYC)."]}}